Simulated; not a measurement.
{"formula": "MgIr2", "space_group": "C2/m", "property": "relaxed structure and formation energy", "method": {"name": "r²SCAN", "program": "dft", "known_error": "On alloys and other crystals with few anions or none in our tests, it missed measured formation enthalpies by 0.05 eV per atom and volumes by 1.5% on average. Its competing phases and elements may have used any of our builds. Put on one zero, their energies agreed within 0.13 meV per atom in nine of ten, but about one magnetic run in fifty ended in another state."}, "notes": ["A learned potential took the relaxation's first steps, and DFT finished it. No distortion of lower symmetry was looked for, except any that an order of spins or orbitals brings, so the crystal may be unstable against one.", "The values with spin–orbit coupling rest on a further run, with no atom moved. All the others leave it out.", "The hull is built from a list of measured and predicted phases of these elements, in the same method. Most of those were relaxed by a learned potential and then loosely by DFT, which in a few left the potential's cell as it was.", "In our tests the cohesive energies of 22 transition metals missed by 0.4 eV per atom on average, and a compound carries its elements' errors in proportion.", "The states at the Fermi level are averaged over about 0.1 eV.", "A label such as Ir1 counts that element's sites, in the structure's order.", "The formation energy is relative to hcp Mg and fcc Ir."], "values": {"formation_energy_eV_per_atom": -0.238, "energy_above_hull_meV_per_atom": 96, "cohesive_energy_eV_per_atom": 5.56, "band_gap_eV": 0.0, "states_at_fermi_level_per_eV_per_atom": 0.82, "unenhanced_sommerfeld_coefficient_mJ_per_K2_per_mol_of_atoms": 1.94, "density_g_per_cm3": 15.25, "volume_Å3_per_atom": 14.84, "magnetic_order": "none", "formation_energy_with_spin_orbit_eV_per_atom": -0.238, "band_gap_with_spin_orbit_eV": 0.0, "states_at_fermi_level_with_spin_orbit_per_eV_per_atom": 0.84, "dimensions_of_bonding": 3, "is_polar": false, "nearest_neighbours_Å": {"Ir–Ir": 2.62, "Mg–Ir": 2.64}, "neighbours": {"Mg": "9 Ir at 2.64 to 2.92 Å and 3 Mg (2 at 2.76 and 1 at 2.78 Å) [anticuboctahedron]", "Ir1": "7 Ir at 2.64 to 2.76 Å and 5 Mg (1 at 2.64, 2 at 2.79 and 2 at 2.92 Å) [anticuboctahedron]", "Ir2": "8 Ir at 2.62 to 2.82 Å and 4 Mg (2 at 2.71 and 2 at 2.83 Å) [anticuboctahedron]"}, "lowest_mixture_of_other_formulas": [{"formula": "Mg2Ir3", "space_group": "C2/m", "share_of_atoms": 0.556, "formation_energy_eV_per_atom": -0.377, "structure_is_from": "the Materials Project"}, {"formula": "MgIr3", "space_group": "Imm2", "share_of_atoms": 0.444, "formation_energy_eV_per_atom": -0.28, "structure_is_by_analogy": true}], "energy_above_that_mixture_meV_per_atom": 96}, "measured": ["Measured on MgIr2 (P63/mmc): volume 16.17 Å³/atom (diffraction)."], "structure": {"cell": {"a": 10.036, "b": 2.761, "c": 6.624, "beta": 104.14}, "sites": [["Mg", "4i", 0.021, 0, 0.3003], ["Ir", "4i", 0.291, 0, 0.3562], ["Ir", "4i", 0.3573, 0, 0.9825]], "relaxed_in": "r²SCAN", "before_relaxation": {"source": "a calculated one from the Alexandria database", "space_group": "C2/m", "cell": {"a": 10.113, "b": 2.789, "c": 6.667, "beta": 104.25}, "sites": [["Mg", "4i", 0.0212, 0, 0.3006], ["Ir", "4i", 0.2912, 0, 0.3559], ["Ir", "4i", 0.3579, 0, 0.982]]}}, "notes_on_the_results": {"notes": ["Another structure of this formula, a measured one (COD 7222586) in space group P6_3/mmc, lies 79 meV per atom below the crystal. That structure has a formation energy of −0.318 eV per atom and 16.2 Å³ per atom, and is listed with 12 atoms in its primitive cell. On its own mesh of k-points, that structure's gap is zero in r²SCAN.", "No lower state came from starting with parallel or opposed spins."]}, "run_times": {"relaxation_and_ground_state": ["The learned potential PET-MAD, first guess at the structure, which DFT may not use (6 atoms): 12 s on 4 vCPUs (AMD EPYC).", "r²SCAN single point, 9 runs (6 atoms): from 12 s (400 k-points, light settings) to 33 s (400 k-points, spin-polarised, light settings) on 4 vCPUs (Intel Xeon), summing to 3.5 min.", "r²SCAN single point, 2 runs (12 atoms, 200 k-points, spin-polarised, light settings): 10 to 14 s each on 16 vCPUs (Intel Xeon).", "r²SCAN relaxation (6 atoms, 480 k-points, 7 steps): 10 s on 16 vCPUs (Intel Xeon).", "r²SCAN single point with band energies (6 atoms, 480 k-points, bands at 676 k-points): 13 s on 16 vCPUs (Intel Xeon).", "r²SCAN single point with density of states (6 atoms, 225 k-points, 1,800-point k-mesh for the density of states): 28 s on 16 vCPUs (Intel Xeon).", "r²SCAN+SOC single point with density of states (6 atoms, 225 k-points, 1,800-point k-mesh for the density of states): 23 s on 16 vCPUs (Intel Xeon).", "Together these used 41 vCPU-minutes."]}}